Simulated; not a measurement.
{"formula": "Pr2O3", "space_group": "Ia-3", "property": "phonon spectrum", "method": {"name": "harmonic phonons by finite displacements in r²SCAN", "program": "Our DFT code for the forces and phonopy 4.13 for the interpolation, with our own scripts for the force constants and sums", "known_error": "In our tests of r²SCAN on insulators without moments, the highest optical frequency at Γ, without any longitudinal shift, was typically 1.3% from the measured one (91 crystals) and the entropy at 298 K 1.2% (62), with nine in ten within about 6 and 4%, but one soft polar mode was 30% too low."}, "notes": ["The force constants are from frozen waves at 3 distinct wavevectors, on a superlattice that is at least 19 Å across.", "The LO–TO splitting is from Born charges and ε∞ found by perturbation theory in our DFT code with r²SCAN.", "The optical frequencies at Γ are without the shift of the longitudinal modes.", "The sums over the modes are given whether or not the crystal survives to each temperature, and leave out anharmonicity and thermal expansion.", "The sums also lack the part of the 4f electrons that are held in the core.", "An instability between the calculated wavevectors could be missed, as could a weak one to a uniform strain.", "The Debye temperature is that of a Debye spectrum with the same mean frequency, and can lie far from the usual one, which rests on the sound waves.", "The dispersion's lines are in the reciprocal axes of the conventional cell, and run from Γ up to the wave that doubles the primitive cell. A point with * is interpolated, which is least sure for the lowest branches, and can make a real mode imaginary. At ζ = 0 the longitudinal modes have their shift for that direction. Only the lowest and the highest modes are listed, and … stands for the rest.", "Our tests of these vibrations against measurement had no crystal with a partly filled 4f shell in the core.", "The remaining notes are on the crystal's structure and ground state.", "Pr is calculated as trivalent, with its 4f electrons held in the core, so their moment and levels are left out. Its PAW file is pslibrary's, regenerated with an added f projector that was set by agreement with VASP.", "Pr's filled 4f level can really lie above the anions' bands, and narrow the gap greatly.", "The gap in r²SCAN is usually too narrow, unless a real 4f level lies inside it."], "structure": {"cell": {"a": 11.264}, "sites": [["Pr", "8a", 0, 0, 0], ["Pr", "24d", 0.2804, 0, 0.25], ["O", "48e", 0.1007, 0.1406, 0.6284]], "relaxed_in": "r²SCAN", "starting_structure": "a calculated one from the Materials Project"}, "values": {"has_imaginary_modes": false, "highest_frequency_cm-1": 559, "optical_frequencies_at_gamma_cm-1": [77, 83, 83, 83, 92, 92, 94, 94, 94, 98, 98, 98, 113, 113, 113, 118, 124, 124, 124, 131, 131, 131, 137, 137, 137, 145, 145, 145, 147, 147, 172, 177, 177, 177, 181, 181, 181, 183, 183, 183, 183, 183, 222, 222, 222, 248, 248, 248, 266, 277, 277, 277, 280, 280, 280, 283, 283, 283, 291, 291, 291, 294, 294, 301, 301, 306, 306, 306, 318, 318, 318, 322, 322, 322, 329, 345, 345, 345, 352, 352, 353, 353, 354, 354, 354, 355, 355, 355, 371, 389, 389, 389, 396, 399, 399, 399, 415, 415, 415, 420, 420, 420, 461, 490, 490, 490, 511, 511, 511, 518, 526, 526, 535, 535, 538, 538, 538], "highest_longitudinal_frequency_at_gamma_cm-1": 559, "frequencies_at_zone_boundary_cm-1": {"N": [50, 50, 64, 64, 76, 76, 88, 88, 89, 89, 96, 96, 101, 101, 103, 103, 115, 115, 117, 117, 119, 119, 123, 123, 128, 128, 131, 131, 140, 140, 146, 146, 160, 160, 170, 170, 175, 175, 190, 190, 194, 194, 201, 201, 203, 203, 208, 208, 250, 250, 258, 258, 267, 267, 270, 270, 272, 272, 284, 284, 286, 286, 294, 294, 298, 298, 307, 307, 310, 310, 317, 317, 322, 322, 332, 332, 339, 339, 342, 342, 342, 342, 350, 350, 353, 353, 359, 359, 362, 362, 369, 369, 388, 388, 402, 402, 408, 408, 410, 410, 416, 416, 417, 417, 480, 480, 492, 492, 503, 503, 515, 515, 523, 523, 529, 529, 542, 542, 552, 552], "H": [72, 72, 72, 73, 73, 79, 79, 79, 83, 89, 92, 92, 92, 92, 92, 103, 103, 103, 103, 103, 127, 127, 127, 135, 138, 138, 138, 146, 146, 146, 150, 150, 150, 159, 172, 172, 172, 177, 177, 177, 190, 190, 194, 194, 203, 210, 210, 210, 240, 246, 246, 250, 250, 250, 267, 267, 267, 279, 279, 279, 284, 284, 297, 297, 297, 301, 301, 305, 305, 305, 324, 333, 333, 334, 334, 334, 336, 336, 336, 343, 350, 350, 350, 355, 355, 355, 363, 363, 363, 370, 370, 370, 370, 386, 405, 405, 405, 405, 405, 414, 414, 414, 421, 421, 480, 480, 480, 505, 510, 510, 510, 516, 516, 516, 532, 532, 532, 555, 555, 555]}, "dispersion_cm-1": {"(ζ, 0, 0)": {"ζ = 0": [0, 0, 0, 77, 83, 83, 83, 92, 92, 94, 94, 94, 98, 98, 98, 113, 113, 113, 118, 124, 124, 124, 131, 131, 132, 137, 137, 137, 145, 145, "…", 518, 526, 526, 535, 535, 538, 538, 538, 559], "ζ = 1/2*": [43, 44, 74, 78, 78, 82, 83, 83, 90, 90, 92, 93, 94, 98, 102, "…", 535, 536, 546, 550, 556], "ζ = 1": [72, 72, 72, 73, 73, 79, 79, 79, 83, 89, 92, 92, 92, 92, 92, 103, 103, 103, 103, 103, 127, 127, 127, 135, 138, 138, 138, 146, 146, 146, 150, 150, 150, 159, "…", 505, 510, 510, 510, 516, 516, 516, 532, 532, 532, 555, 555, 555]}, "(ζ, ζ, 0)": {"ζ = 0": [0, 0, 0, 77, 83, 83, 83, 92, 92, 94, 94, 94, 98, 98, 98, 113, 113, 113, 118, 124, 124, 124, 131, 131, 132, 137, 137, 137, 145, 145, "…", 518, 526, 526, 535, 535, 538, 538, 538, 559], "ζ = 1/4*": [27, 32, 57, 70, 78, 80, 84, 89, 91, 92, 96, 98, 102, 103, 103, "…", 532, 539, 543, 545, 557], "ζ = 1/2": [50, 50, 64, 64, 76, 76, 88, 88, 89, 89, 96, 96, 101, 101, 103, 103, 115, 115, 117, 117, 119, 119, 123, 123, 128, 128, 131, 131, 140, 140, "…", 515, 515, 523, 523, 529, 529, 542, 542, 552, 552]}, "(ζ, ζ, ζ)": {"ζ = 0": [0, 0, 0, 77, 83, 83, 83, 92, 92, 94, 94, 94, 98, 98, 98, 113, 113, 113, 118, 124, 124, 124, 131, 131, 132, 137, 137, 137, 145, 145, "…", 518, 526, 526, 535, 535, 538, 538, 538, 559], "ζ = 1/2*": [60, 60, 60, 60, 63, 63, 63, 63, 100, 100, 100, 100, 111, 111, 111, 111, 114, 114, 114, 114, 125, 125, 125, 125, 137, 137, 137, 137, 144, 144, 144, 144, 147, 147, 147, 147, 188, 188, 188, 188, 197, 197, 197, 197, 206, 206, 206, 206, 262, 262, 262, 262, 264, 264, 264, 264, 287, 287, 287, 287, "…", 417, 417, 417, 417, 486, 486, 486, 486, 509, 509, 509, 509, 526, 526, 526, 526, 546, 546, 546, 546], "ζ = 1": [72, 72, 72, 73, 73, 79, 79, 79, 83, 89, 92, 92, 92, 92, 92, 103, 103, 103, 103, 103, 127, 127, 127, 135, 138, 138, 138, 146, 146, 146, 150, 150, 150, 159, "…", 505, 510, 510, 510, 516, 516, 516, 532, 532, 532, 555, 555, 555]}}, "density_of_states": {"bin_width_cm-1": 40, "percent_of_modes": [0, 5, 12, 11, 9, 3, 9, 11, 14, 5, 8, 1, 6, 6]}, "mean_frequency_cm-1": 277, "mean_frequency_by_element_cm-1": {"Pr": 146, "O": 365}, "debye_temperature_of_the_mean_frequency_K": 532, "widest_gap_cm-1": 40, "branch_groups": [{"branches": 48, "range_cm-1": [0, 222], "kinetic_energy_percent": {"Pr": 94}}, {"branches": 56, "range_cm-1": [240, 421], "kinetic_energy_percent": {"O": 96}}, {"branches": 16, "range_cm-1": [461, 559], "kinetic_energy_percent": {"O": 97}}], "zero_point_energy_meV_per_atom": 51.6, "vibrational_free_energy_meV_per_atom": {"50 K": 51, "100 K": 49, "200 K": 38, "298 K": 17, "600 K": -84, "1000 K": -276}, "vibrational_entropy_J_per_K_mol_atoms": {"50 K": 1.8, "100 K": 6.4, "200 K": 16.0, "298 K": 23.8, "600 K": 39.6, "1000 K": 52.0}, "isochoric_heat_capacity_J_per_K_mol_atoms": {"50 K": 3.9, "100 K": 9.9, "200 K": 17.7, "298 K": 21.0, "600 K": 23.8, "1000 K": 24.5}, "isochoric_specific_heat_at_298_K_J_per_g_K": 0.319, "mean_on_site_force_constant_N_per_m": {"Pr": 217, "O": 135}, "rms_displacement_along_one_axis_at_298_K_Å": {"Pr": 0.068, "O": 0.082}, "rms_displacement_along_one_axis_at_0_K_Å": {"Pr": 0.032, "O": 0.057}}, "measured": ["Measured on Pr2O3 (phase not stated): heat capacity 117.98 J/(mol K).", "Measured on Pr2O3 (hexagonal, P-3m1): heat capacity 28.06 cal/(mol K) (298 K).", "Measured on Pr2O3 (phase not stated): heat capacity 117.9 J/(mol K) (298.15 K).", "Measured on Pr2O3 (P-3m1): highest zone-centre phonon 413 cm⁻¹ (single crystal, Raman spectroscopy).", "Measured on Pr2O3 (P-3m1): standard entropy 152.7 J/(mol K) (298.15 K, low-temperature calorimetry).", "Measured on Pr2O3 (phase not stated): standard entropy 158.6 J/(mol K) (298 K)."], "ground_state": {"method": "r²SCAN", "program": "our DFT code", "energy_above_hull_meV_per_atom": 0, "magnetic_order_without_4f_moments": "none"}, "notes_on_the_results": {"notes": ["The zone's boundary is listed only where a wave doubles the cell. The softest mode there has 89% of its kinetic energy on Pr and 11% on O, and moves the atoms mostly across the wavevector. Pr moves furthest."]}, "run_times": {"this_property": ["Our DFT code, r²SCAN single point (40 atoms, 16 k-points): 29 s on 4 vCPUs (AMD EPYC).", "Our DFT code, r²SCAN single point, 48 runs: from 16 s (40 atoms, 16 k-points) to 57 s (80 atoms, 8 k-points) on 16 vCPUs, summing to 31 min.", "Our DFT code, r²SCAN DFPT permittivity and Born charges with their ground state (40 atoms, 3×3×3 k-mesh): 2.4 min on 16 vCPUs (AMD EPYC).", "phonopy, phonon spectrum and thermal properties from given force constants (40 atoms): 5 s on 4 vCPUs (AMD EPYC).", "phonopy, phonon density of states from given force constants (40 atoms): 2 s on 4 vCPUs (AMD EPYC).", "phonopy, phonon dispersion from given force constants (40 atoms): 2 s on 4 vCPUs (AMD EPYC).", "Together these used 8.9 vCPU-hours."]}}